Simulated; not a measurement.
{"formula": "CuInS2", "space_group": "I-42d", "property": "point defect", "of": {"defect": "Mg on Cu's site"}, "method": {"name": "r²SCAN supercell at one k-point, searched from several starting structures in PBEsol, corrected for its size, and set against HSE06's band edges", "program": "VASP 6.6.1, with our DFT code for the band edges and the permittivity, and pydefect 0.10.1 for the correction", "known_error": "Twenty donors' levels were 0.15 eV from measured ones on average, but the seven deeper than 0.1 eV were 0.4 off and the worst 1.4; formation energies were 0.5 eV off for Schottky and Frenkel pairs, nearly all in halides, and a like calculation of neutral oxygen vacancies was 0.8 eV off."}, "notes": ["Only the nearest neighbours are listed, so longer bonds may be left out.", "The remaining notes are on the crystal's structure and ground state.", "r²SCAN puts Cu's and Ag's filled d levels too high, so such a compound's gap is typically 0.6 to 1.1 eV too narrow, and can close."], "caution": "Some of these results are doubtful; see the notes after them.", "structure": {"cell": {"a": 5.522, "c": 11.131}, "sites": [["Cu", "4a", 0, 0, 0], ["In", "4b", 0, 0, 0.5], ["S", "8d", 0.2217, 0.25, 0.125]], "relaxed_in": "r²SCAN", "starting_structure": "a measured one from the Crystallography Open Database"}, "values": {"host_band_gap_eV": 1.19, "stable_charges": [1, 0], "transition_levels": [{"charges": "+1/0", "above_valence_band_eV": 1.18, "below_conduction_band_eV": 0.01, "kind": "shallow donor"}], "formation_energy_with_fermi_level_at_valence_band_top_eV": {"+1": -0.53, "0": 0.65}, "formation_energy_with_fermi_level_in_mid_gap_eV": 0.07, "growth_for_these_energies": {"favours_the_defect": "most", "chemical_potentials_from_elements_at_0_K_eV": {"Mg": -2.2, "Cu": 0.0}, "in_equilibrium_with": ["elemental Cu", "solid MgIn₂S₄ from the Materials Project"]}}, "ground_state": {"method": "r²SCAN", "program": "our DFT code", "energy_above_hull_meV_per_atom": 0, "magnetic_order": "none"}, "notes_on_the_results": {"notes": ["Charges from +1 to −1 were calculated, in a supercell of 48 atoms whose images lie 10.4 Å apart. There, at one mean-value k-point, away from Γ, VASP relaxed seven defect structures with PBEsol, and then, with r²SCAN, the best at each charge that the defect held. A relaxation stops, often at its first step in the second functional, once it is predicted to gain under 4 meV more in the first or 8 meV in the second, and that gain is counted. One that runs out of steps may have up to 50 meV left. The size correction (after Kumagai and Oba) uses a static permittivity of 11.0 to 11.5 by axis, from our DFT code's perturbation theory with r²SCAN. That functional gives this crystal a direct gap of only 0.36 eV, so the permittivity is a rough one, from a coarse k-mesh that avoids the points of high symmetry.", "Aligned by the mean electrostatic potential, HSE06's valence-band top lies 0.69 eV below r²SCAN's, and its conduction-band bottom 0.13 eV above r²SCAN's, whose gap is 0.38 eV with the supercell's settings. Unless it is said below, a deep level stays put while those edges move, so its depth changes by that edge's shift.", "The level (+1/0) is shallow: no deeper state of its electron was found by a search that began in PBEsol, and a hydrogen-like model with a calculated band mass of 0.12 free-electron masses binds it by roughly 0.013 eV.", "At a charge of +1, it has 4 S at 2.42 Å, where Cu had 4 S at 2.31 Å.", "At a charge of −1 the extra electrons spread widely from each of the search's usual starting structures that settled in PBEsol, whose conduction band lies too low. So two distorted starting structures were relaxed again at a k-point where that band lies 0.32 eV higher. The lowest structure that kept those electrons localised was relaxed in r²SCAN at the usual k-point, and kept them there too.", "With the Fermi level at the valence-band top, the formation energy is 3.13 eV at a charge of −1. By these runs that charge is never stable, and in a larger cell the defect may not keep it.", "With the Fermi level less than 0.53 eV above the valence-band top its energy is below zero, so it would form until it had pushed the Fermi level back."]}, "run_times": {"this_property": ["Our DFT code, r²SCAN single point (8 atoms, 75 k-points): 6 s on 4 vCPUs (AMD EPYC).", "Our DFT code, HSE06 single point (8 atoms, 5×5×5 k-mesh): 32 s on 16 vCPUs (AMD EPYC).", "Our DFT code, r²SCAN single point with band energies (8 atoms, 147 k-points, bands at 4 k-points): 9 s on 4 vCPUs (AMD EPYC).", "Our DFT code, r²SCAN DFPT permittivity and Born charges with their ground state (8 atoms, 75 k-points): 8.7 min on 4 vCPUs (AMD EPYC).", "Our DFT code, r²SCAN DFPT Γ-point phonons with their ground state (8 atoms, 75 k-points): 4.8 min on 16 vCPUs (AMD EPYC).", "pydefect, finite-size charge corrections, 9 runs: 2 s each on 4 vCPUs, summing to 18 s.", "Its runs, timed or not, include those on the perfect crystal, and any on an element, but not those behind its hull of competing phases."]}}